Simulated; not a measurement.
{"formula": "Ca4SbTe3", "space_group": "Pm-3m", "property": "plasma frequency and Fermi velocity", "method": {"name": "r²SCAN+rVV10", "program": "The DFT code and BoltzTraP2 26.3.1", "known_error": "In our tests on 28 metals, its plasma frequencies missed the measured ones by 13% in the median and were mostly too high, most of all in the magnets Fe and FeSn, at 1.7 and 2.6 times the measured."}, "notes": ["BoltzTraP2 interpolated the bands from 44 irreducible k-points. The sums over the Fermi surface are at 300 K, without spin–orbit coupling. The plasma frequency is Drude's, unscreened. All electrons are taken to have one mean free path λ, which isn't calculated. Correlations that make electrons heavier are left out."], "structure": {"cell": {"a": 6.347}, "sites": [["Ca", "1a", 0, 0, 0], ["Ca", "3c", 0, 0.5, 0.5], ["Sb", "1b", 0.5, 0.5, 0.5], ["Te", "3d", 0.5, 0, 0]], "relaxed_in": "r²SCAN+rVV10", "starting_structure": "a calculated one from the Alexandria database"}, "values": {"plasma_frequency_eV": 2.21, "rms_fermi_velocity_1e5_m_per_s": 3.26, "resistivity_times_mean_free_path_1e-16_ohm_m2": 35.4}, "ground_state": {"method": "r²SCAN+rVV10", "program": "dft", "energy_above_hull_meV_per_atom": 105, "magnetic_order": "none"}, "notes_on_the_results": {"notes": ["On their own k-mesh, these sums have 0.56 states per eV and atom at the Fermi level.", "The remaining notes are on the crystal's structure and ground state.", "Spin–orbit coupling takes the ground state's density of states at the Fermi level from 0.54 to 0.42 per eV per atom."]}, "run_times": {"this_property": ["r²SCAN+rVV10 single point with band energies, 2 runs (8 atoms, 256 k-points): 16 s (bands at 28 k-points) and 19 s (bands at 44 k-points) on 4 vCPUs (Intel Xeon).", "r²SCAN+rVV10 single point with band energies (8 atoms, 256 k-points, bands at 320 k-points): 18 s on 16 vCPUs (Intel Xeon).", "BoltzTraP2, band interpolation and Boltzmann transport, 2 runs (8 atoms, 3 bands): 2 s (44 irreducible k-points) and 3 s (28 irreducible k-points) on 4 vCPUs (AMD EPYC).", "Together these used 7.5 vCPU-minutes."]}}